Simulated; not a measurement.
{"formula": "Fe2TiO4", "space_group": "Imma", "property": "relaxed structure and ground state", "method": {"name": "PBE", "program": "VASP 6.6.1", "in_general": "The crystal is relaxed with density functional theory in VASP, a plane-wave PAW code, using PBE, a GGA functional, with spin. DFT starts from a learned potential's guess (PET-MAD or PET-OMat) where that lies near the starting structure, and from the starting structure too where the guess goes far. A few collinear magnetic orders are tried wherever a moment survives, and the relaxation keeps the starting symmetry unless such an order lowers it. All this is at 0 K, for perfectly ordered crystals, without zero-point energy, spin–orbit coupling, a Hubbard U or long-range dispersion forces. VASP gives the energies, forces and stresses, and our own optimiser moves the atoms and the cell, with the stress corrected for the finite cutoff.", "caveats": ["The ground state's runs didn't search the filling of the open d or f shell, so a state of lower energy, perhaps with a gap, may have been missed.", "The real crystal is a cubic inverse spinel, with Ti and Fe mixed on the octahedral sites. This is an ordered model of it, in Imma, whose a and b axes lie at 45° to the cube's."]}, "values": {"volume_Å3_per_atom": 10.81, "density_g_per_cm3": 4.9, "formation_energy_eV_per_atom": -1.821, "band_gap_eV": 0.0, "magnetic_order": "ferrimagnetic", "net_spin_moment_μB_per_formula_unit": 0.11, "largest_atomic_spin_moment_μB": 3.2}, "structure": {"cell": {"a": 5.867, "b": 6.02, "c": 8.572}, "sites": [["Fe", "4c", 0.25, 0.25, 0.25], ["Fe", "4e", 0, 0.25, 0.6362], ["Ti", "4a", 0, 0, 0], ["O", "8h", 0, 0.0087, 0.2336], ["O", "8i", 0.2323, 0.25, 0.0027]], "relaxed_in": "PBE", "starting_structure": "a guess, made by putting its elements into the structure of NiFe2O4 from the Materials Project", "before_relaxation": {"space_group": "Imma", "cell": {"a": 6.054, "b": 6.057, "c": 8.507}, "sites": [["Fe", "4c", 0.25, 0.25, 0.25], ["Fe", "4e", 0, 0.25, 0.6225], ["Ti", "4a", 0, 0, 0], ["O", "8h", 0, 0.0135, 0.2477], ["O", "8i", 0.2404, 0.25, 0.0084]]}}, "notes_on_the_results": {"notes": ["Relaxed Fe₂TiO₄: space group Imma, 14 atoms in the primitive cell, 10.81 Å³ per atom, 4.90 g/cm³", "Neighbours: Fe1 has 6 O (4 at 2.07 and 2 at 2.12 Å) [FeO₆ octahedron, angles 84 to 96°]. Fe2 has 4 O (2 at 1.92 and 2 at 1.97 Å) [FeO₄ tetrahedron]. Ti has 6 O (2 at 2.00 and 4 at 2.03 Å) [TiO₆ octahedron, angles 84 to 96°]. O1 has 3 Fe (1 at 1.92 and 2 at 2.07 Å) and 1 Ti at 2.00 Å. O2 has 2 Fe at 1.97 and 2.12 Å and 2 Ti at 2.03 Å. The shortest Fe–Fe distance is 2.93 Å, Fe–Ti 3.00 Å and Ti–Ti 3.01 Å.", "DFT ends in this structure both from the starting structure and from a learned potential's guess.", "Formation energy: −1.821 eV per atom, from ferromagnetic bcc Fe (space group Im-3m), hcp Ti (space group P6_3/mmc) and O₂ molecules.", "Magnetism: ferrimagnetic, with a net moment of 0.11 μB per formula unit (μ₀M = 0.018 T). Spins are parallel out to 2.93 Å, and opposed in all of the Fe1–Fe2 pairs at 3.49 Å and in none of the Fe2–Fe2 pairs at 3.52 Å. The moments within atomic spheres, whose radii are about 0.4 of each atom's shortest bond and so grow with it, are Fe1 −3.20, Fe2 3.12, Ti −0.04 μB.", "This is the lowest state found from 14 collinear starts. On the structure relaxed from parallel spins, rougher runs with fewer k-points give the states these energies in meV per Fe, by the share of pairs that are opposed: this order (none of Fe1–Fe1 at 2.98 Å, all of Fe1–Fe2 at 3.50 Å and all at 3.61 Å), −56; none of Fe1–Fe1 at 2.98 Å, all of Fe1–Fe2 at 3.50 Å and none at 3.61 Å, −41; none of Fe1–Fe1 at 2.98 Å, half of Fe1–Fe2 at 3.50 Å and all at 3.61 Å, −29; all of Fe1–Fe1 at 2.98 Å, half of Fe1–Fe2 at 3.50 Å and half at 3.61 Å, −12.3; parallel, 0. With each relaxed and with the full k-points, this state lies 74 meV per Fe below parallel spins. The list leaves out further states, from −28 up.", "Band gap (PBE): none, so it is a metal. The density of states at the Fermi level, averaged over about 0.1 eV, is 0.95 per eV per atom. Its spin polarisation is 14%, in favour of the minority spin."]}, "run_times": {"this_calculation": ["The learned potential PET-OMat, first guess at the structure, which DFT may not use (14 atoms): 14 s on 4 vCPUs (AMD EPYC).", "VASP, PBE single point, 12 runs (14 atoms): from 70 s (108 k-points, light settings) to 6.6 min (300 k-points, spin-polarised) on 16 vCPUs, summing to 37 min.", "VASP, PBE single point, 8 runs (28 atoms, spin-polarised, light settings): from 3.4 min (54 k-points) to 8.7 min (64 k-points) on 32 vCPUs, summing to 48 min.", "The learned potential PET-OMat, finite-difference Hessian to precondition DFT's relaxation, 4 runs: from 9 s (14 atoms) to 10 s (28 atoms) on 4 vCPUs (AMD EPYC), summing to 37 s.", "VASP, PBE relaxation, 3 runs (14 atoms, spin-polarised): from 8.7 min (5×5×5 k-mesh, 4 steps) to 37 min (48 k-points, 10 steps) on 16 vCPUs, summing to 59 min.", "VASP, PBE relaxation (28 atoms, 72 k-points, spin-polarised, 4 steps): 29 min on 32 vCPUs (Intel Xeon).", "VASP, PBE single point with band energies (14 atoms, 300 k-points, bands at 153 k-points, spin-polarised): 12 min on 16 vCPUs (AMD EPYC).", "Together these used 70 vCPU-hours."]}}